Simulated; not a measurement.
{"formula": "CuZnP2O7", "space_group": "P-1", "property": "electric field gradients and quadrupole couplings", "method": {"name": "r²SCAN+U (U = 3 eV on Cu)", "program": "dft", "known_error": "In our tests on 74 crystals, none a known magnet or with a U, 83 quadrupole couplings lay typically 10% from the measured ones, but small ones can be far off, and in four salts with nearly degenerate d orbitals Fe's Mössbauer splittings were mostly 1.6 to 3 times too large."}, "notes": ["The gradients are for atoms at rest. Vzz is the tensor's principal value of largest size. A coupling is the size of eQVzz/h, for the isotope's tabulated quadrupole moment Q (Stone, IAEA, INDC(NDS)-0833, 2021). A site's number counts its element's sites in the structure's order.", "The gradients are those of the magnetic state, whose order, uneven filling of the orbitals or slight distortion can give a site a gradient or an asymmetry that the structure's symmetry forbids. Where it makes a site's atoms differ, the largest is given. An NQR line leaves out the hyperfine field of that order, which would split it.", "The remaining notes are on the crystal's structure and ground state.", "In our tests on ten oxides and oxychlorides of divalent Cu, the gap in r²SCAN with a U missed measured ones by 0.4 eV on average, and was from 1.0 too narrow to 0.4 too wide.", "r²SCAN+U can choose the wrong magnetic order, or give one to a crystal that really has none."], "caution": "Some of these results are doubtful; see the notes after them.", "structure": {"cell": {"a": 5.374, "b": 6.318, "c": 7.446, "alpha": 98.54, "beta": 88.33, "gamma": 108.12}, "sites": [["Cu", "2i", 0.2246, 0.1593, 0.3199], ["Zn", "2i", 0.1749, 0.6574, 0.8531], ["P", "2i", 0.2724, 0.197, 0.8812], ["P", "2i", 0.3184, 0.6895, 0.4094], ["O", "2i", 0.1028, 0.9518, 0.8225], ["O", "2i", 0.1041, 0.3507, 0.9265], ["O", "2i", 0.1447, 0.4519, 0.3334], ["O", "2i", 0.1949, 0.8686, 0.392], ["O", "2i", 0.4128, 0.6967, 0.6036], ["O", "2i", 0.417, 0.2723, 0.7013], ["O", "2i", 0.4635, 0.2146, 0.0307]], "relaxed_in": "r²SCAN+U (U = 3 eV on Cu)", "starting_structure": "a calculated one from the Materials Project"}, "values": {"sites": {"Cu": {"Vzz_1e21_V_per_m2": -17.8, "asymmetry": 0.35, "Vzz_axis": "at 82° to its shortest bond (to O)", "isotope": "63Cu", "quadrupole_coupling_size_MHz": 94.5, "highest_NQR_line_MHz": 48.2}, "Zn": {"Vzz_1e21_V_per_m2": 4.68, "asymmetry": 0.5, "isotope": "67Zn", "quadrupole_coupling_size_MHz": 13.8, "highest_NQR_line_MHz": 3.96}, "P1": {"Vzz_1e21_V_per_m2": 5.57, "asymmetry": 0.27}, "P2": {"Vzz_1e21_V_per_m2": 5.86, "asymmetry": 0.28}, "O1": {"Vzz_1e21_V_per_m2": 9.42, "asymmetry": 0.85, "isotope": "17O", "quadrupole_coupling_size_MHz": 5.83, "highest_NQR_line_MHz": 1.58}, "O2": {"Vzz_1e21_V_per_m2": 9.08, "asymmetry": 0.78, "isotope": "17O", "quadrupole_coupling_size_MHz": 5.62, "highest_NQR_line_MHz": 1.54}, "O3": {"Vzz_1e21_V_per_m2": 9.55, "asymmetry": 0.65, "isotope": "17O", "quadrupole_coupling_size_MHz": 5.91, "highest_NQR_line_MHz": 1.66}, "O4": {"Vzz_1e21_V_per_m2": 10.8, "asymmetry": 0.38, "isotope": "17O", "quadrupole_coupling_size_MHz": 6.7, "highest_NQR_line_MHz": 1.96}, "O5": {"Vzz_1e21_V_per_m2": 9.4, "asymmetry": 0.94, "isotope": "17O", "quadrupole_coupling_size_MHz": 5.82, "highest_NQR_line_MHz": 1.56}, "O6": {"Vzz_1e21_V_per_m2": 14.3, "asymmetry": 0.28, "isotope": "17O", "quadrupole_coupling_size_MHz": 8.86, "highest_NQR_line_MHz": 2.62}, "O7": {"Vzz_1e21_V_per_m2": 9.87, "asymmetry": 0.45, "isotope": "17O", "quadrupole_coupling_size_MHz": 6.11, "highest_NQR_line_MHz": 1.77}}}, "ground_state": {"method": "r²SCAN+U", "program": "dft", "energy_above_hull_meV_per_atom": 0, "magnetic_order": "antiferromagnetic"}, "notes_on_the_results": {"notes": ["By Löwdin's projections, Cu's d orbitals hold 9.22 electrons, and dxy + dx²−y² − (dxz + dyz)/2 − dz² is −0.71, with z along the axis of Vzz. These counts move charge from anions to cations, so they compare only between sites with like neighbours, and to about 0.03 electron. A positive imbalance makes Vzz more positive, but uneven p orbitals, which aren't counted, often outweigh it.", "Where the asymmetry is near 1, Vzz's sign and axis say little.", "The remaining notes are on the crystal's structure and ground state.", "The crystal's relaxation moved far from the starting structure.", "The electrons with a U may settle in several states, and this is the lowest that a search found in this cell."]}, "run_times": {"this_property": ["r²SCAN+U single point with electric field gradients (44 atoms, 96 k-points, spin-polarised): 95 s on 16 vCPUs (Intel Xeon).", "r²SCAN+U single point (44 atoms, 96 k-points, spin-polarised): 2.5 min on 16 vCPUs (Intel Xeon).", "Together these used 66 vCPU-minutes."]}}